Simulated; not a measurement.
{"formula": "La4Ni3O10", "space_group": "I4/mmm", "property": "plasma frequency and Fermi velocity", "method": {"name": "r²SCAN+U (U = 2.4 eV on Ni)", "program": "The DFT code and BoltzTraP2 26.3.1", "known_error": "In our tests on 28 metals, its plasma frequencies missed the measured ones by 13% in the median and were mostly too high, most of all in the magnets Fe and FeSn, at 1.7 and 2.6 times the measured."}, "notes": ["BoltzTraP2 interpolated the bands from 273 irreducible k-points. The sums over the Fermi surface are at 300 K, without spin–orbit coupling. The plasma frequency is Drude's, unscreened. All electrons are taken to have one mean free path λ, which isn't calculated. Correlations that make electrons heavier are left out.", "These figures depend on the U, and this method can leave a real Mott insulator metallic.", "These are the figures of the magnetic order that is given, and can change much with that order.", "The remaining notes are on the crystal's structure and ground state.", "A measured crystal that otherwise matches it is reported with a distortion to a lower symmetry, which the calculated one lacks.", "A real form can lie above another if it is made at high pressure or temperature. DFT can also misrank two forms, as r²SCAN puts rutile above anatase, and hcp Co above bcc.", "r²SCAN+U can choose the wrong magnetic order, or give one to a crystal that really has none."], "caution": "The crystal's structure or ground state is in some doubt; see the notes after the results.", "structure": {"cell": {"a": 3.845, "c": 27.942}, "sites": [["La", "4e", 0, 0, 0.3017], ["La", "4e", 0, 0, 0.433], ["Ni", "2a", 0, 0, 0], ["Ni", "4e", 0, 0, 0.1397], ["O", "4c", 0, 0.5, 0], ["O", "4e", 0, 0, 0.0682], ["O", "4e", 0, 0, 0.2165], ["O", "8g", 0, 0.5, 0.1392]], "relaxed_in": "r²SCAN+U (U = 2.4 eV on Ni)", "starting_structure": "a calculated one from the Materials Project"}, "values": {"plasma_frequency_eV": 2.3, "rms_fermi_velocity_1e5_m_per_s": 4.89, "resistivity_times_mean_free_path_1e-16_ohm_m2": 52.5, "lowest_plasma_frequency_eV": 0.41, "highest_plasma_frequency_eV": 2.81, "resistivity_times_mean_free_path_along_best_axis_1e-16_ohm_m2": 36.1, "resistivity_times_mean_free_path_along_worst_axis_1e-16_ohm_m2": 575, "spin_polarisation_of_current_percent": 100}, "ground_state": {"method": "r²SCAN+U", "program": "dft", "energy_above_hull_meV_per_atom": 12, "magnetic_order": "ferromagnetic", "kind_of_order_is_decided_in_this_method": false}, "notes_on_the_results": {"notes": ["The plasma frequency is 2.81 eV in the ab plane and 0.41 along c, with a root mean square of 2.30.", "The resistivity times λ is 36.1 × 10⁻¹⁶ Ω m² in the ab plane and 575 along c, with a harmonic mean of 52.5.", "The mean plasma frequency is 2.30 eV for the majority spin and 0.00 eV for the minority spin, which add in squares. In these sums the two spins have 0.10 and 0.00 states per eV and atom. With one relaxation time, the current's spin polarisation is 100%, in favour of the majority spin.", "The remaining notes are on the crystal's structure and ground state.", "The crystal lies 12 meV per atom above another structure of this formula, a measured one (COD 1521522) in space group Cmce.", "The magnetic order is undecided, since the lowest states are too close to rank with confidence.", "The Ni ions lie on a symmetry axis and, by a rough count from the net moment, may have their d level partly filled, and no run started from a Jahn–Teller distortion that alternates from ion to ion. So r²SCAN+U could have missed a gap that needs such a distortion, or an order of the orbitals or charges.", "The crystal comes out as a metal with its U, which suits insulators: a U favours moments, and an order of charges or orbitals that would open a gap can be missed."]}, "run_times": {"this_property": ["r²SCAN+U single point with band energies, 5 runs (17 atoms, 484 k-points, spin-polarised): from 55 s to 2.0 min (both of those: bands at 320 k-points) on 16 vCPUs, summing to 6.9 min.", "BoltzTraP2, band interpolation and Boltzmann transport, 3 runs (17 atoms, 5 bands): from 4 s (51 irreducible k-points) to 5 s (273 irreducible k-points) on 4 vCPUs (AMD EPYC), summing to 13 s.", "Together these used 1.9 vCPU-hours."]}}